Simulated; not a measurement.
{"formula": "Y4C2Se", "space_group": "R-3m", "property": "Bader charges", "method": {"name": "r²SCAN+rVV10, with Bader's analysis of the density", "program": "our DFT code", "known_error": "In our tests on over 100 crystals, our DFT code's and VASP's mean charges of an element differed by 0.01 e in the median, and by about 0.3 e at most, in perchlorates, where our DFT code's match a calculation with all the electrons."}, "notes": ["Sites are numbered by element in the order of the structure's list, and are given only where an element's atoms differ by 0.05 e or more.", "A Bader charge is not an oxidation state: in a salt it's usually smaller, and in an alloy it also counts how the atoms share the space.", "Our own script averages the atoms' charges, and gives any maximum of the density on a bond between two like atoms of a non-metal or metalloid to those atoms.", "Electrons between the atoms, as in an electride, count as an atom's unless the density has a maximum there."], "structure": {"cell": {"a": 3.693, "c": 38.429}, "sites": [["Y", "6c", 0, 0, 0.1196], ["Y", "6c", 0, 0, 0.2831], ["C", "6c", 0, 0, 0.4199], ["Se", "3a", 0, 0, 0]], "relaxed_in": "r²SCAN+rVV10", "starting_structure": "a calculated one from the Alexandria database"}, "values": {"mean_charges_e": {"Y": 1.54, "C": -2.36, "Se": -1.44}, "charges_of_unlike_sites_e": {"Y1": 1.27, "Y2": 1.81}, "mean_basin_volumes_Å3": {"Y": 19.8, "C": 21.8, "Se": 28.6}}, "ground_state": {"method": "r²SCAN+rVV10", "program": "our DFT code", "energy_above_hull_meV_per_atom": 26, "magnetic_order": "none"}, "run_times": {"this_property": ["Our DFT code, r²SCAN+rVV10 single point with Bader charges (7 atoms, 675 k-points): 19 s on 4 vCPUs (AMD EPYC)."]}}